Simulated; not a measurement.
{"material": "amorphous Fe₇₈P₂₂", "nominal_atomic_percent": {"Fe": 78.0, "P": 22.0}, "how_its_cells_were_made": "The learned potential PET-OMat-S 1.0 cooled 4 melts of about 100 atoms (starting temperature 1500 to 1600 K) at 16 to 18 K/ps, with its pressure corrected to DFT's, to 45% of their starting temperature, and then to 300 K in a few ps. VASP, in r²SCAN at one k-point, with collinear spin from a ferromagnetic start, then relaxed each glass's atoms and volume at 0 K. So fast a quench leaves more disorder than a real glass has, and the composition may really crystallise or unmix.", "cell": "Number 3 of 3. One cell's values scatter about the glass's.", "atoms_in_the_cell": {"Fe": 78, "P": 22}, "structure": {"method": "A learned potential's quench, relaxed in r²SCAN by VASP.", "cubic_cell_side_angstrom": 10.568, "positions_angstrom": {"Fe": [[2.92, 8.46, 3.57], [4.62, 4.17, 2.85], [2.03, 7.96, 9.1], [4.52, 4.77, 9.01], [10.23, 2.86, 7.53], [3.51, 9.64, 10.31], [0.2, 0.88, 8.83], [5.75, 8.19, 4.23], [0.69, 5.18, 9.01], [0.65, 2.56, 1.91], [6.96, 9.72, 5.67], [4.32, 0.54, 8.14], [0.77, 1.42, 4.02], [6.71, 7.48, 1.87], [2.63, 7.58, 1.22], [6.94, 4.37, 5.52], [7.81, 0.96, 1.02], [5.03, 2.92, 4.79], [0.3, 6.76, 3.03], [1.83, 8.5, 6.26], [10.13, 0.09, 2.3], [2.74, 5.73, 3.13], [3.13, 2.05, 3.27], [0.64, 0.53, 6.31], [10.26, 7.25, 5.78], [7.21, 10.18, 3.08], [3.61, 6.99, 5.41], [2.3, 1.28, 10.4], [6.73, 5.04, 7.83], [5.28, 5.65, 4.46], [4.87, 9.19, 1.83], [7.31, 3.92, 3.25], [2.12, 2.6, 8.01], [3.09, 1.52, 5.86], [7.69, 2.76, 7.21], [0.4, 9.24, 4.2], [9.27, 5.43, 4.55], [4.54, 5.59, 0.85], [9.04, 6.5, 8.27], [0.71, 5.07, 1.19], [2.11, 10.29, 8.16], [9.11, 0.29, 4.57], [9.07, 8.61, 1.76], [6.92, 5.63, 10.38], [8.7, 4.15, 8.93], [5.92, 9.19, 9.26], [5.18, 2.87, 7.2], [2.47, 3.83, 10.17], [0.19, 3.12, 10.01], [0.19, 7.38, 0.17], [8.57, 8.18, 4.04], [3.02, 4.33, 5.39], [0.86, 9.74, 10.54], [9.43, 2.86, 5.16], [2.81, 5.97, 7.62], [5.37, 7.41, 6.94], [1.07, 4.15, 3.91], [8.25, 7.74, 10.26], [6.73, 0.63, 8.02], [6.01, 1.9, 2.52], [5.67, 0.75, 10.38], [4.51, 7.25, 9.66], [0.57, 4.9, 6.4], [7.91, 8.85, 7.81], [7.15, 1.69, 4.94], [4.09, 9.49, 5.96], [10.42, 9.07, 8.14], [8.54, 1.85, 9.38], [4.37, 2.86, 0.78], [7.63, 6.95, 6.12], [6.47, 3.03, 9.59], [8.75, 1.96, 2.91], [8.77, 6.1, 1.98], [8.75, 10.05, 9.76], [8.91, 0.62, 7.12], [4.77, 0.15, 3.88], [2.18, 10.48, 2.24], [8.52, 3.54, 0.86]], "P": [[2.58, 6.04, 10.13], [5.33, 0.86, 6.08], [9.39, 5.58, 10.43], [6.23, 3.96, 1.2], [0.65, 6.95, 7.7], [10.1, 1.19, 0.42], [2.56, 3.82, 1.9], [4.12, 0.77, 1.53], [9.34, 9.22, 6.03], [0.82, 8.7, 2.02], [7.01, 9.46, 0.74], [1.25, 2.82, 5.81], [9.68, 4.11, 2.82], [4.78, 5.11, 6.62], [2.36, 10.38, 4.65], [6.75, 7.1, 8.67], [8.86, 4.77, 6.69], [1.52, 6.35, 4.95], [4.14, 2.47, 9.22], [3.88, 8.78, 8.07], [4.5, 7.0, 2.62], [7.32, 6.27, 3.84]]}}, "density": {"method": "The volume that VASP's r²SCAN gave after the learned potential's quench.", "known_error": "Against 31 measured amorphous metals it was 3% high on average, and its root-mean-square error in a change was 9%.", "g_per_cm3": 7.09}}